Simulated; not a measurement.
{"fragment": "cyclo[CH2CH2CHCHCH2CHCHCH]", "formula": "C8H11", "face": "Pt(111)", "about": "Part of a network of reactions for the thermal atomic layer deposition of Pt on itself. The slab was cut from the crystal at rev-vdW-DF2's lattice (a = 3.954 Å), and is 6.8 Å thick, with its lowest 50% of atoms held. In rev-vdW-DF2's tests of this slab with Cl, CO and an adatom, a finer k-mesh than the energies' moved an energy of adsorption by up to 0.02 eV (1.5%), a wider cell (where the site was the same) by 0.03 eV (1.7%), and more held layers by 0.04 eV (2.7%), where the percentages are of those energies' mean size.", "method": "Plane-wave PAW DFT. rev-vdW-DF2 made the structures and vibrations, from starts that learned potentials proposed, and r²SCAN+rVV10, optB88-vdW and RPBE are single points on those structures. optB88-vdW is close kin to rev-vdW-DF2, so their agreement shows little, and RPBE has no dispersion, so it binds large fragments too weakly. A star marks what is adsorbed. Each fragment is alone in its cell on a clean face, where a film that grows is crowded and rough. Energies are electronic, with no zero-point energy unless they say so. The slab is Pt76, with its lowest 38 atoms held, in a cell of 1.29 nm² by 25 Å, with a dipole correction. Its k-mesh is 2×2 shifted for structures and 3×3 shifted for energies, which are extrapolated from a Gaussian smearing of 0.2 eV. Each energy had a search for lower electronic states. rev-vdW-DF2's also tested for a magnet, and the other methods have spin only where it found one. Free molecules and solids were relaxed in rev-vdW-DF2 too, in cells and meshes of their own, and each method has one cutoff for them and the slab. Atoms count as bonded within 1.22 times the sum of their covalent radii plus 0.1 Å, and hollows of different stacking aren't told apart. Wavenumbers are with the slab held still, so by the reduced mass the stretch of a bond to one of its atoms is too low, by up to about half where that atom is much the lighter.", "search": "The learned potential PET-MAD relaxed 112 starts, which were made by docking it at random sites. It then tried 96 changes to the lowest. Another learned potential relaxed 144 more starts. DFT relaxed 4 of the proposed structures.", "known_errors": ["Against 9 binding energies of H, O and small molecules on Ru, Rh and Ir, derived from measurements, the mean absolute error was 0.33 eV (29% of the mean size) in rev-vdW-DF2, 0.49 (43%) in r²SCAN+rVV10, 0.33 (29%) in optB88-vdW and 0.29 (25%) in RPBE. In rev-vdW-DF2, all of them were too strong. RPBE's error is mostly that of NH₃ and two alkanes, which it binds too weakly or not at all. In rev-vdW-DF2, 7 differences between them of over 0.2 eV (0.61 on average) were 25% off, and 100% had the right sign. So rev-vdW-DF2 missed our pass mark (0.2 eV and 25%, with differences under 50% off and 85% right in sign). Trends between faces are barely tested. No measured case had a halogen, a precursor or a large ligand, or was on Mo or a compound.", "A random 75 early fragments were searched again, about three times as hard and from another seed. In rev-vdW-DF2 that found a state over 0.1 eV lower (3% of a mean formation energy) in 6 of them, by at most 0.8 eV. The larger ones among them had had about 50 to 65 starts on PET-MAD, where later ones have 112."], "first_starts_that_became_something_else_on_PET-MAD": {"cyclo[CCH2CHCHCHCH2CH2CH]* + H*": 5, "[CH]1[CH][CH]2[CH2][CH2][CH][C]2[CH2]1* + H*": 2, "[CH]1[CH][CH]2[CH2][CH2][CH]2[CH][CH2]1*": 1, "cyclo[CCHCH2CH2CHCHCH2CH]* + H*": 1}, "formation_energy_eV": {"reaction": "8 CH4(g) → cyclo[CH2CH2CHCHCH2CHCHCH]* + 10.5 H2(g)", "rev-vdW-DF2": 6.1, "r²SCAN+rVV10": 6.6, "optB88-vdW": 6.16, "RPBE": 9.32, "range": "3.22 eV, 46% of their mean size (0.50 eV without RPBE)", "signs": "agree"}, "in_rev-vdW-DF2": {"bonded": "C to 1 Pt (×5)", "bonds_to_the_slab_Å": {"C1–Pt(s)": [2.32], "C3–Pt(s)": [2.15], "C8–Pt(s)": [2.12], "C10–Pt(s)": [2.11], "C18–Pt(s)": [2.13]}, "own_bonds_Å": {"C1–C3": 1.44, "C3–C5": 1.51, "C5–C8": 1.52, "C8–C10": 1.5, "C10–C12": 1.53, "C12–C15": 1.53, "C1–C18": 1.47, "C15–C18": 1.52}, "bader_charge_e": 0.18, "bader_charges_e": {"C1": -0.07, "C3": -0.04, "C5": 0.06, "C8": -0.04, "C10": -0.05, "C12": 0.05, "C15": 0.05, "C18": -0.03}, "work_function_eV": {"clean": 5.95, "with_it": 4.69}, "d_band_centre_of_the_bonded_atoms_when_clean_eV": -2.18, "largest_move_of_a_slab_atom_Å": 0.2, "wavenumbers_cm-1": "95 115 128 156 222 305 316 321 336 410 426 509 538 560 646 698 723 782 795 810 861 901 912 956 987 992 997 1016 1060 1116 1149 1195 1198 1211 1265 1284 1294 1305 1336 1344 1355 1383 1395 1402 1418 1433 2856 2872 2880 2895 2902 2916 2931 2954 2963 2965 2989", "poses_and_their_eV_above_it_on_the_structures_mesh": [["C to 1 Pt (×5)", 0.0], ["C to 1 Pt (×5)", 0.03], ["C to 1 Pt (×5)", 0.08]], "structure_Å": "C1 0.00 0.00 2.18; H2 1.10 0.07 2.16; C3 -0.60 1.30 2.31; H4 0.18 2.06 2.47; C5 -1.92 1.76 2.88; H6 -1.96 1.47 3.95; H7 -1.90 2.86 2.87; C8 -3.19 1.31 2.19; H9 -4.06 1.87 2.59; C10 -3.48 -0.16 2.15; H11 -4.57 -0.30 2.17; C12 -2.87 -1.05 3.24; H13 -2.67 -0.40 4.11; H14 -3.67 -1.74 3.57; C15 -1.64 -1.93 2.99; H16 -1.97 -2.86 2.48; H17 -1.28 -2.26 3.98; C18 -0.43 -1.40 2.23; H19 0.44 -2.02 2.49; Pt(s) -0.65 0.99 0.18; Pt(s) -3.28 2.02 0.19; Pt(s) -3.03 -0.73 0.16; Pt(s) -0.43 -1.83 0.15"}, "run_times": ["a search for a fragment's poses with the learned potential PET-MAD (95 atoms): 600 s on 16 vCPUs (AMD EPYC).", "relaxations with a learned potential, and not DFT (95 atoms): 19 s on one shared H100.", "rev-vdW-DF2 relaxation of a slab, 5 runs (76 to 95 atoms): 85 to 509 s each on 16 vCPUs (AMD EPYC, Intel Xeon).", "rev-vdW-DF2 single point on a slab, with a search for lower electronic states, 3 runs (76 to 95 atoms): 26 to 611 s each on 16 vCPUs (AMD EPYC).", "r²SCAN+rVV10 single point on a slab, with a search for lower electronic states, 2 runs (76 to 95 atoms): 201 to 284 s each on 16 vCPUs (AMD EPYC).", "optB88-vdW single point on a slab, with a search for lower electronic states, 2 runs (76 to 95 atoms): 99 to 106 s each on 16 vCPUs (AMD EPYC).", "RPBE single point on a slab, with a search for lower electronic states, 2 runs (76 to 95 atoms): 71 to 88 s each on 16 vCPUs (AMD EPYC, Intel Xeon).", "rev-vdW-DF2 force constants of an adsorbate by finite differences in the DFT code, 4 runs (95 atoms): 566 to 1,449 s each on 16 vCPUs (AMD EPYC, Intel Xeon)."]}